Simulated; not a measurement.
{"formula": "Cu3(P2O7)2", "space_group": "P2_1/c", "property": "band gap", "method": {"name": "HSE06, without phonons or spin–orbit coupling", "program": "dft", "known_error": "In our tests on nine magnetic oxides of copper, HSE06's gap was always wider than the measured one, by 1.4 eV on average."}, "notes": ["The least direct gap is taken within one spin.", "HSE06's band edges were sought on its k-mesh, at points where the ground state's bands lie at or near their edges, and where its own levels pointed to a narrower gap. So a place that symmetry doesn't fix is usually taken from those bands, and is only rough.", "HSE06 can hold up moments and open a false gap in a compound of more than divalent copper that is really a metal.", "Coordinates of k are in the reciprocal axes of the conventional cell.", "The remaining notes are on the crystal's structure and ground state.", "Without a U, r²SCAN can turn an insulating oxide or halide with moments into a metal.", "r²SCAN can give a metal moments that are too large, or that the real one lacks, and can choose the wrong order."], "caution": "The crystal's structure or ground state is in some doubt; see the notes after the results.", "values": {"band_gap_eV": 0.28, "gap_type": "indirect", "valence_top_at": "Γ", "conduction_bottom_at": "near k = (0.26, 0, 0.14)", "least_direct_gap_eV": 0.37, "least_direct_gap_at": "Γ"}, "structure": {"cell": {"a": 6.975, "b": 8.492, "c": 9.28, "beta": 110.31}, "sites": [["Cu", "2a", 0, 0, 0], ["Cu", "4e", 0.1937, 0.1324, 0.5138], ["P", "4e", 0.08, 0.728, 0.7987], ["P", "4e", 0.3921, 0, 0.2923], ["O", "4e", 0.0045, 0.1109, 0.6139], ["O", "4e", 0.0225, 0.2173, 0.8794], ["O", "4e", 0.0923, 0.6059, 0.3534], ["O", "4e", 0.2856, 0.0433, 0.1258], ["O", "4e", 0.3053, 0.6654, 0.8268], ["O", "4e", 0.3623, 0.1257, 0.4012], ["O", "4e", 0.3806, 0.0269, 0.6774]], "relaxed_in": "r²SCAN", "starting_structure": "a calculated one from the Materials Project"}, "ground_state": {"method": "r²SCAN", "program": "dft", "energy_above_hull_meV_per_atom": 57, "band_gap_eV": 0.0, "magnetic_order": "ferromagnetic"}, "notes_on_the_results": {"notes": ["At their nearest, the two edges' k-points lie 0.30 Å⁻¹ apart.", "Both edges belong to the minority spin.", "The remaining notes are on the crystal's structure and ground state.", "Learned potentials relaxed some other structures of this formula and put them higher, and DFT didn't calculate them, so one may still be lower."]}, "run_times": {"this_property": ["HSE06 single point with band energies, 3 runs (42 atoms, 30 k-points, spin-polarised): from 2.0 min (bands at 5 k-points) to 2.7 min (bands at 13 k-points) on 32 vCPUs (AMD EPYC), summing to 7.3 min.", "PBEsol+U single point, 2 runs (42 atoms, 6 k-points, spin-polarised): 24 s each on 4 vCPUs (AMD EPYC).", "PBEsol+U search for the lowest filling of the orbitals (42 atoms, 6 k-points, spin-polarised, light settings): 10 min on 4 vCPUs (AMD EPYC).", "Together these used 4.6 vCPU-hours."]}}